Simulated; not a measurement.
{"formula": "CrO3", "space_group": "Pnma", "property": "band gap under pressure", "method": {"name": "r²SCAN+rVV10, from cells of slightly less and more volume with the shape and atoms relaxed, at 0 K", "program": "dft", "known_error": "In our tests of r²SCAN on nine mostly stiff crystals without moments, the gap's dE/d ln V was on average 1.0 eV from the measured one and its dE/dP 7 meV per GPa, though a soft crystal's error per GPa can be many times that."}, "notes": ["Its molecules, chains or layers are only weakly bound to one another, so the modulus, and any slope per GPa, is rough.", "The remaining notes are on the crystal's structure and ground state.", "The gap in r²SCAN+rVV10 is typically 20 to 30% too narrow, by our tests."], "caution": "Some of these results are doubtful; see the notes after them.", "values": {"gap_slope_with_pressure_meV_per_GPa": -29.6, "gap_slope_with_log_volume_eV": 0.53, "least_direct_gap_slope_with_log_volume_eV": 0.98, "hydrostatic_bulk_modulus_GPa": 17.8}, "structure": {"cell": {"a": 5.573, "b": 7.77, "c": 5.007}, "sites": [["Cr", "4c", 0.2366, 0.25, 0.0595], ["O", "4c", 0.0305, 0.25, 0.3165], ["O", "8d", 0.1988, 0.088, 0.8786]], "relaxed_in": "r²SCAN+rVV10", "starting_structure": "a calculated one from the Alexandria database"}, "ground_state": {"method": "r²SCAN+rVV10", "program": "dft", "energy_above_hull_meV_per_atom": 64, "band_gap_eV": 1.57, "magnetic_order": "none"}, "notes_on_the_results": {"notes": ["With 2% less and more volume (steps of 0.02 in ln V), and the shape and atoms relaxed, the pressure changes by +0.39 and −0.33 GPa, which is a bulk modulus of 17.8 GPa. Each 1% of volume changes a by 0.12%, b by 0.31% and c by 0.58%.", "The r²SCAN+rVV10 gap changes by −11 meV when squeezed and by +10 meV when stretched, so dE/d ln V is 0.53 eV and dE/dP is −29.6 meV per GPa.", "The least direct gap changes by −20 meV when squeezed and by +20 meV when stretched, so its dE/d ln V is 0.98 eV and its dE/dP is −55.2 meV per GPa.", "A slope of under 1 eV in the volume is within the method's error, so even its sign is unsure.", "The remaining notes are on the crystal's structure and ground state.", "Another structure of this formula, one from the Materials Project in space group Ama2, lies 21 meV per atom below the crystal."]}, "run_times": {"this_property": ["r²SCAN+rVV10 relaxation in a fixed cell, 8 runs (16 atoms, 180 k-points): from 8 s (1 step) to 27 s (6 steps) on 16 vCPUs (Intel Xeon), summing to 2.4 min.", "r²SCAN+rVV10 single point with band energies, 3 runs (16 atoms, 54 k-points, bands at 55 k-points): 6 to 8 s each on 16 vCPUs (Intel Xeon), summing to 22 s.", "Together these used 45 vCPU-minutes."]}}